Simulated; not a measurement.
{"property": "the formation energy and dipole of a step, from a vicinal face", "crystal": "NiSi₂, in the fluorite structure", "terrace": "(111)", "step": "the A step (close-packed, with a square microfacet)", "vicinal_face": "(113)", "PBEsol_sizes_ang": {"terraces' width": 5.5, "step's period": 3.81, "step's height": 3.11}, "series": ["The A step (close-packed, with a square microfacet) on NiSi₂(111), by the terraces' width", "The A step (close-packed, with a square microfacet) between (111) terraces, on the (113) faces of fluorite crystals, by the crystal"], "method": "Plane-wave PAW DFT in VASP 6.6.1, in r²SCAN+rVV10, PBEsol, RPBE and LDA, with the datasets Si and Ni (made for PBE), a cutoff of 400 eV and 0.3 eV of first-order Methfessel–Paxton smearing, from which the energies are extrapolated to none. In rVV10, b is 11.95. PBEsol relaxed the atoms, keeping their symmetry, until no force passed 0.009 eV/Å, with rough real-space projectors and 32 k-points in the whole zone. Each method's energy is a single point on that structure, stretched to the method's own bulk lattice, on 171 k-points in PBEsol and as dense a mesh in the others. Each slab's energy includes a small correction for the truncation of its Ewald sum. The runs have no spin. There is no spin–orbit, zero-point or thermal term. No reconstruction was tried, though some real faces and edges have one.", "definitions": "A vicinal face is a regular staircase of terraces and steps, each one layer high. The step's energy is the face's energy less that of its terraces, for each period or length of step, so it includes the steps' interaction at this spacing. The terraces' part is read from a straight line through the energies of relaxed flat slabs of 3 to 8 layers, whose single points have 841 k-points, at as many Ni atoms for the area projected on the terrace. That fit, and the mean that gives the terrace's work function, weight the thicker slabs more. A layer is the three atomic planes Si–Ni–Si, and the terrace ends in a whole one. The edge can end at different rows of atoms, and 3 such endings are given, from the lowest in PBEsol up. Each is the one that lacks fewest neighbours for its composition, of those in which each of the layer's planes ends in a whole row. Compositions that are off by 1.5 atoms or more in each period weren't tried, nor edges with a singly bonded atom. No edge with partly filled rows or swapped atoms was tried. An edge with more or less Si has an energy that depends on the chemical potentials. It's given midway between the limits that the pure elements set at 0 K, and at each limit, though other compounds may narrow that range. The dipole is the fall in the work function from the flat terrace's, times the face's area for each period of step and the vacuum's permittivity, and is positive with its positive end outward. Each slab was cut from the bulk crystal with a centre of inversion, so that its two faces are alike, and no atom is held. Lengths are in Å, and atoms are listed from the outermost in. Neighbours are those within 2.80 Å as cut. An atom's move and the mean change in its distances to them are from the slab as cut. Its d centre is the mean energy of its filled d states, relative to the Fermi level.", "known_errors": "This method missed our check against 13 measured step energies, some of which are free energies at high temperature. r²SCAN+rVV10's median error was 17% (PBEsol 11%, LDA 14%, RPBE 41%), within our mark of 20%, but only 61% of clearly different pairs came in the right order, where we asked for 80%. Its eight values on Cu, Ag, Pt and Pb were all within 20%, and two on TiN(100) within 31%. On Nb(110) it was five times the measured value, whose surface probably held oxygen. Its dipoles were 28% under the measured one on Cu(111), and 76% under on Pt(111). In PBEsol tests, steps' energies on Cu(111), Cu(100), Ru(0001), Mo(110) and Ir(111) stayed within ±1.5% in slabs 16 to 24 Å thick. Al's were up to 17% higher at 18 Å than at 24 Å with a denser k-mesh and wider smearing, and their dipoles were up to 3.5 times as large, or of the other sign. From 24 to 36 Å, four of Al's then stayed within ±3%, though their dipoles still moved by 10 to 28%. One on Ir(110) varied by ±9% from 18 to 30 Å, one on Pb(100) by ±10% from 18 to 24 Å, and one on Pb(111) by ±13% from 18 to 36 Å. On wide terraces of Cu and Ag, a k-mesh 1.7 times as dense each way moved them by 1 to 3%. Relaxing in each method moved those on Cu, Ru, Mo and TiN(100) by at most 0.5%. None of 13 steps found a lower structure when shaken in a cell twice as long.", "endings": [{"ending": "the first, in which the atom with fewest neighbours is Si, with 5, and each period has no excess of either element", "step_energy_meV_per_period": {"r²SCAN+rVV10": 644, "PBEsol": 664, "RPBE": 494, "LDA": 699}, "step_energy_meV_per_ang": {"r²SCAN+rVV10": 169.4, "PBEsol": 174.1, "RPBE": 127.6, "LDA": 184.2}, "agreement": "The methods agree on its sign, and their range is 33% of their mean.", "changes_in_PBEsol's_energy_per_period_in_numerical_checks": {"a slab about 13 Å thick in place of 18": "+12 meV (2%)", "a k-mesh about 1.25 times as coarse each way": "+2 meV (0%)", "the two flat slabs of the nearest thicknesses in place of the line through all": "-16 meV (2%)"}, "trial_with_spin": "In r²SCAN+rVV10, on the relaxation's k-mesh and begun with 1 μB on each transition-metal atom, the thinner slab kept no moment over 0.05 μB.", "vicinal_face's_surface_energy_J_per_m2": {"r²SCAN+rVV10": 1.611, "PBEsol": 1.508, "RPBE": 1.097, "LDA": 1.585}, "vicinal_face's_work_function_eV": {"r²SCAN+rVV10": 5.06, "PBEsol": 4.96, "RPBE": 4.78, "LDA": 5.13}, "step_dipole_debye_per_period": {"r²SCAN+rVV10": -0.244, "PBEsol": -0.248, "RPBE": -0.194, "LDA": -0.273}, "change_in_PBEsol's_dipole_on_the_thinner_slab": "-0.011 debye (4%)", "in_PBEsol": {"missing_neighbours_per_period_beyond_the_terraces'": 2.67, "fall_in_the_step's_energy_by_relaxation_meV_per_period": 185, "slab": {"face": "(113)", "atoms": {"Si": 20, "Ni": 10}, "thickness_in_the_terrace's_layers": 6.0, "cell_ang": [[3.813, 0.0, 0.0], [1.906, 6.322, 0.0], [0.0, 0.0, 27.4]], "upper_face's_atoms_that_lack_neighbours": ["Si at 2.86 2.48 21.31; 5 neighbours; moved by +0.00 -0.11 -0.11; bonds -1.9%", "Ni at 2.86 0.17 20.87; 5 neighbours; moved by +0.00 -0.12 -0.14; bonds -2.1%; d centre -2.45 eV", "Si at 4.77 4.13 20.73; 8 neighbours; moved by +0.00 -0.18 +0.12; bonds +1.6%", "Si at 2.86 5.93 19.84; 9 neighbours; moved by +0.00 -0.11 +0.05; bonds +0.6%"]}}}, {"ending": "the second, in which the atom with fewest neighbours is Si, with 5, and each period has 1 more Si atom than the crystal and its terraces would have", "step_energy_meV_per_period": {"r²SCAN+rVV10": 1150, "PBEsol": 1011, "RPBE": 971, "LDA": 1039}, "step_energy_meV_per_ang": {"r²SCAN+rVV10": 302.5, "PBEsol": 265.0, "RPBE": 250.7, "LDA": 273.9}, "agreement": "The methods agree on its sign, and their range is 17% of their mean.", "step_energy_at_the_Ni-rich_limit_meV_per_period": {"r²SCAN+rVV10": 1421, "PBEsol": 1349, "RPBE": 1205, "LDA": 1384}, "step_energy_at_the_Si-rich_limit_meV_per_period": {"r²SCAN+rVV10": 879, "PBEsol": 672, "RPBE": 736, "LDA": 693}, "changes_in_PBEsol's_energy_per_period_in_numerical_checks": {"a slab about 13 Å thick in place of 18": "+18 meV (2%)", "a k-mesh about 1.25 times as coarse each way": "-2 meV (0%)", "the two flat slabs of the nearest thicknesses in place of the line through all": "-8 meV (1%)"}, "trial_with_spin": "In r²SCAN+rVV10, on the relaxation's k-mesh and begun with 1 μB on each transition-metal atom, the thinner slab kept no moment over 0.05 μB.", "vicinal_face's_surface_energy_J_per_m2": {"r²SCAN+rVV10": 1.949, "PBEsol": 1.739, "RPBE": 1.404, "LDA": 1.814}, "vicinal_face's_work_function_eV": {"r²SCAN+rVV10": 4.86, "PBEsol": 4.75, "RPBE": 4.65, "LDA": 4.88}, "step_dipole_debye_per_period": {"r²SCAN+rVV10": -0.117, "PBEsol": -0.113, "RPBE": -0.108, "LDA": -0.113}, "change_in_PBEsol's_dipole_on_the_thinner_slab": "-0.025 debye (22%)", "in_PBEsol": {"missing_neighbours_per_period_beyond_the_terraces'": 2.67, "fall_in_the_step's_energy_by_relaxation_meV_per_period": 83, "slab": {"face": "(113)", "atoms": {"Si": 20, "Ni": 9}, "thickness_in_the_terrace's_layers": 5.4, "cell_ang": [[3.813, 0.0, 0.0], [1.906, 6.322, 0.0], [0.0, 0.0, 27.4]], "upper_face's_atoms_that_lack_neighbours": ["Si at 3.81 5.86 21.23; 5 neighbours; moved by +0.00 +0.12 -0.19; bonds -2.6%", "Si at 3.81 1.15 20.64; 7 neighbours; moved by +0.00 +0.00 +0.03; bonds -0.9%", "Ni at 1.91 5.12 20.12; 7 neighbours; moved by +0.00 -0.06 -0.09; bonds -0.4%; d centre -3.11 eV", "Si at 1.91 2.79 19.87; 8 neighbours; moved by +0.00 -0.08 +0.07; bonds +0.8%"]}}}, {"ending": "the third, in which the atom with fewest neighbours is Ni, with 4, and each period has 1 fewer Si atom than the crystal and its terraces would have", "step_energy_meV_per_period": {"r²SCAN+rVV10": 1020, "PBEsol": 1050, "RPBE": 712, "LDA": 1119}, "step_energy_meV_per_ang": {"r²SCAN+rVV10": 268.2, "PBEsol": 275.5, "RPBE": 183.8, "LDA": 295.2}, "agreement": "The methods agree on its sign, and their range is 42% of their mean.", "step_energy_at_the_Ni-rich_limit_meV_per_period": {"r²SCAN+rVV10": 748, "PBEsol": 712, "RPBE": 477, "LDA": 774}, "step_energy_at_the_Si-rich_limit_meV_per_period": {"r²SCAN+rVV10": 1291, "PBEsol": 1388, "RPBE": 946, "LDA": 1464}, "changes_in_PBEsol's_energy_per_period_in_numerical_checks": {"a slab about 13 Å thick in place of 18": "-6 meV (1%)", "a k-mesh about 1.25 times as coarse each way": "+2 meV (0%)", "the two flat slabs of the nearest thicknesses in place of the line through all": "-16 meV (2%)"}, "trial_with_spin": "In r²SCAN+rVV10, on the relaxation's k-mesh and begun with 1 μB on each transition-metal atom, the thinner slab kept no moment over 0.05 μB.", "vicinal_face's_surface_energy_J_per_m2": {"r²SCAN+rVV10": 1.862, "PBEsol": 1.765, "RPBE": 1.237, "LDA": 1.868}, "vicinal_face's_work_function_eV": {"r²SCAN+rVV10": 4.52, "PBEsol": 4.46, "RPBE": 4.26, "LDA": 4.67}, "step_dipole_debye_per_period": {"r²SCAN+rVV10": 0.097, "PBEsol": 0.072, "RPBE": 0.144, "LDA": 0.02}, "change_in_PBEsol's_dipole_on_the_thinner_slab": "-0.010 debye (14%)", "in_PBEsol": {"missing_neighbours_per_period_beyond_the_terraces'": 2.67, "fall_in_the_step's_energy_by_relaxation_meV_per_period": 183, "slab": {"face": "(113)", "atoms": {"Ni": 10, "Si": 18}, "thickness_in_the_terrace's_layers": 6.0, "cell_ang": [[3.813, 0.0, 0.0], [1.906, 6.322, 0.0], [0.0, 0.0, 26.6]], "upper_face's_atoms_that_lack_neighbours": ["Ni at 2.86 0.12 20.37; 4 neighbours; moved by +0.00 -0.17 -0.24; bonds -4.9%; d centre -2.33 eV", "Si at 4.77 4.20 20.13; 6 neighbours; moved by +0.00 -0.11 -0.08; bonds -1.3%", "Si at 2.86 5.92 19.39; 9 neighbours; moved by +0.00 -0.11 -0.01; bonds -0.7%", "Ni at 2.86 3.62 18.91; 7 neighbours; moved by +0.00 -0.11 -0.08; bonds -1.0%; d centre -3.23 eV", "Si at 2.86 1.36 18.55; 9 neighbours; moved by +0.00 -0.07 -0.04; bonds -0.5%"]}}}], "terrace's_surface_energy_J_per_m2": {"r²SCAN+rVV10": 1.356, "PBEsol": 1.226, "RPBE": 0.894, "LDA": 1.282}, "terrace's_work_function_eV": {"r²SCAN+rVV10": 4.68, "PBEsol": 4.57, "RPBE": 4.48, "LDA": 4.7}, "crystal's_formation_energy_eV_per_formula_unit": {"r²SCAN+rVV10": -1.09, "PBEsol": -1.35, "RPBE": -0.94, "LDA": -1.38}, "bulk_lattices_ang": {"r²SCAN+rVV10": {"a": 5.376}, "PBEsol": {"a": 5.392}, "RPBE": {"a": 5.476}, "LDA": {"a": 5.363}}, "run_times": ["r²SCAN+rVV10 fit of a bulk lattice, in VASP, 3 runs (1 to 3 atoms): 257 to 470 s each on 16 vCPUs (AMD EPYC).", "PBEsol fit of a bulk lattice, in VASP, 3 runs (1 to 3 atoms): 43 to 123 s each on 16 vCPUs (AMD EPYC).", "RPBE fit of a bulk lattice, in VASP, 3 runs (1 to 3 atoms): 58 to 82 s each on 16 vCPUs (AMD EPYC, Intel Xeon).", "LDA fit of a bulk lattice, in VASP, 3 runs (1 to 3 atoms): 60 to 122 s each on 16 vCPUs (AMD EPYC, Intel Xeon).", "PBEsol relaxation of a slab, in VASP, 12 runs (9 to 30 atoms): 129 to 945 s each on 16 vCPUs (AMD EPYC).", "r²SCAN+rVV10 single point of a slab, in VASP, 13 runs (9 to 30 atoms): 321 to 1,868 s each on 16 vCPUs (AMD EPYC, Intel Xeon).", "PBEsol single point of a slab, in VASP, 15 runs (9 to 30 atoms): 83 to 1,731 s each on 16 vCPUs (AMD EPYC, Intel Xeon).", "RPBE single point of a slab, in VASP, 9 runs (9 to 30 atoms): 113 to 720 s each on 16 vCPUs (AMD EPYC, Intel Xeon).", "LDA single point of a slab, in VASP, 9 runs (9 to 30 atoms): 104 to 1,125 s each on 16 vCPUs (AMD EPYC, Intel Xeon)."]}